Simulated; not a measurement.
{"formula": "Mn4FeO8", "space_group": "C2/m", "property": "refractive index and optical absorption", "method": {"name": "r²SCAN+U by independent particles, moved to HSE06's gap, without excitons, local fields, phonons or spin–orbit coupling", "program": "dft", "known_error": "We have no test on magnets, and in our tests on 54 other crystals with direct gaps over 1.2 eV, it missed the refractive index measured below the gap by 3% on average."}, "notes": ["HSE06 can hold up moments and open a false gap in a compound that is really a metal, as many with one d electron or a mixed valence are.", "The onsets share the error of HSE06's gap. In our tests on 44 magnetic insulators of 3d metals, HSE06 missed the measured gap, mostly an edge of absorption, by 0.7 eV on average, and was usually too wide.", "Coordinates of k are in the reciprocal axes of the conventional cell.", "The remaining notes are on the crystal's structure and ground state.", "In our tests on oxides, the gap in r²SCAN with a U missed measured ones by 0.5 eV on average, and was about as often too wide as too narrow.", "r²SCAN+U can choose the wrong magnetic order, or give one to a crystal that really has none."], "caution": "Some of these results are doubtful; see the notes after them.", "structure": {"cell": {"a": 10.406, "b": 5.741, "c": 6.092, "beta": 123.7}, "sites": [["Mn", "2a", 0, 0, 0], ["Mn", "2d", 0, 0.5, 0.5], ["Mn", "4e", 0.25, 0.25, 0], ["Fe", "2b", 0, 0.5, 0], ["O", "4i", 0.2588, 0, 0.2154], ["O", "4i", 0.2644, 0, 0.809], ["O", "8j", 0.0288, 0.2463, 0.8051]], "relaxed_in": "r²SCAN+U (U = 1.7 eV on Mn and 2.5 eV on Fe)", "starting_structure": "a calculated one from the Materials Project"}, "values": {"refractive_index_at_long_wavelengths": 2.45, "electronic_permittivity": 6.0, "refractive_index_at_589_nm": 3.18, "refractive_index_at_589_nm_by_polarisation": {"at 53° from a": 2.55, "at 19° from c": 3.19, "along b": 3.73}, "birefringence_at_long_wavelengths": 0.432, "birefringence_at_589_nm": 1.178, "abbe_number": null, "onset_of_direct_absorption_at_1_per_μm_eV": 1.93, "onset_above_band_gap_eV": 0.48, "onset_of_direct_absorption_at_10_per_μm_eV": 2.16, "direct_absorption_at_589_nm_per_μm": 6.4, "efficiency_of_an_ideal_solar_cell_0.5_μm_thick_by_direct_absorption_percent": 16.7}, "ground_state": {"method": "r²SCAN+U", "program": "dft", "energy_above_hull_meV_per_atom": 92, "magnetic_order": "ferrimagnetic"}, "notes_on_the_results": {"notes": ["Every transition is moved up by 1.11 eV, which makes the least direct gap 1.93 eV, as in HSE06. The band gap in HSE06 is 1.46 eV, and without phonons nothing is absorbed between the two.", "The transition across r²SCAN+U's least direct gap, at a point near k = (0, 0.45, 0), is weak: its Kane energy 2|p|²/m is 0.68 eV, as a mean over polarisations. The first transition at that point whose mean Kane energy is 1 eV or more lies 0.85 eV higher.", "Some polarisation reaches 1 per μm at 1.93 eV, and at 2.15 eV all of them do, a spread of 0.22 eV. The first polarisation lies at 7° from c and the last nearly perpendicular to the bc plane, 87° apart.", "Up to 9 eV, the mean ε₂, smoothed by 0.1 eV, has peaks of 5.9 at 2.5 eV, 4.9 at 4.7 eV and 5.5 at 5.6 eV.", "Light of 589 nm lies above the direct gap, so the index there is the real part of a complex one, which we haven't tested and which can change fast with the wavelength. The mean index doesn't rise from 656 nm to 486, where it is 2.91 and 2.55, so it has no Abbe number.", "Sunlight (AM1.5G) offers 30.7 mA/cm² above the band gap of 1.46 eV, of which a film 500 nm thick on a mirror, with no reflection at its front, absorbs 16.0 by direct transitions. With only the radiative loss of a perfect absorber with that gap, a film's efficiency would be 16.7%. With so indirect a gap a real film also absorbs with a phonon's help, as silicon does, and could be far more efficient. That is as uncertain as the absorption near the edge.", "The shift exceeds the gap that it corrects, so the strength of the absorption near the edge is uncertain. Where that absorption is strong, the index is uncertain too, even at long wavelengths. In a magnet one shift for all transitions is crude, and those within an ion's own shell, which colour many such crystals, are missing."]}, "run_times": {"this_property": ["HSE06 single point with band energies (13 atoms, 48 k-points, bands at 6 k-points, spin-polarised): 25 s on 16 vCPUs (AMD EPYC).", "r²SCAN+U single point with independent-particle optics (13 atoms, 288 k-points, 144-point k-mesh for the optics, 128 bands, k·p interpolation between the k-points, spin-polarised): 57 s on 16 vCPUs (AMD EPYC).", "r²SCAN+U single point with independent-particle optics (13 atoms, 288 k-points, 1 k-point for the optics, 42 empty bands, spin-polarised): 36 s on 16 vCPUs (AMD EPYC).", "Together these used 31 vCPU-minutes."]}}